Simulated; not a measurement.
{"formula": "C14H10Br2HgN4S2", "space_group": "C2/c", "property": "effective masses", "method": {"name": "r²SCAN+rVV10 without spin–orbit coupling or phonons, as the bare bands' conductivity masses, averaged over each edge's carriers at 300 K", "program": "The DFT code and BoltzTraP2 26.3.1"}, "notes": ["A carrier's mass is the harmonic mean over directions.", "The distance to the next band is the least at one k-point, among the states within 0.1 eV of the edge.", "A density-of-states mass gives the effective density of states at 300 K, and can lie under the conductivity mass where a band isn't parabolic.", "Coordinates of k are in the reciprocal axes of the conventional cell.", "The remaining notes are on the crystal's structure and ground state.", "The gap in r²SCAN+rVV10 is typically 20 to 30% too narrow, by our tests."], "caution": "Some of these results are doubtful; see the notes after them.", "structure": {"cell": {"a": 16.165, "b": 12.366, "c": 9.738, "beta": 117.42}, "sites": [["Hg", "4e", 0, 0.2438, 0.25], ["C", "8f", 0.031, 0.0943, 0.827], ["C", "8f", 0.0598, 0.1957, 0.8986], ["C", "8f", 0.1035, 0.4842, 0.2308], ["C", "8f", 0.1473, 0.3387, 0.1338], ["C", "8f", 0.1556, 0.4457, 0.6906], ["C", "8f", 0.2043, 0.4022, 0.095], ["C", "8f", 0.207, 0.4872, 0.6212], ["N", "8f", 0.0303, 0.2888, 0.8252], ["N", "8f", 0.0976, 0.3782, 0.2003], ["H", "8f", 0.0569, 0.0197, 0.8915], ["H", "8f", 0.0659, 0.4855, 0.7903], ["H", "8f", 0.1552, 0.3601, 0.7129], ["H", "8f", 0.2435, 0.3654, 0.0421], ["H", "8f", 0.2485, 0.4345, 0.5881], ["S", "8f", 0.1387, 0.1972, 0.0979], ["Br", "8f", 0.1307, 0.1789, 0.5072]], "relaxed_in": "r²SCAN+rVV10", "starting_structure": "a measured one from the Crystallography Open Database"}, "values": {"electron_mass_mₑ": 11, "electron_masses_by_direction_mₑ": {"normal to the bc plane": 7.7, "along c": 13, "along b": 14}, "electron_density_of_states_mass_mₑ": 6.1, "effective_density_of_conduction_states_at_300_K_per_cm3": 3.8e+20, "conduction_bottom_at": "Γ", "distance_to_the_next_conduction_band_eV": 0.0, "hole_mass_mₑ": 3.6, "hole_masses_by_direction_mₑ": {"along c": 1.4, "normal to the bc plane": 16, "along b": 20}, "hole_density_of_states_mass_mₑ": 4.9, "effective_density_of_valence_states_at_300_K_per_cm3": 2.7e+20, "valence_top_at": "zone-boundary point k = (1, 0, 0)", "distance_to_the_next_valence_band_eV": 0.0}, "ground_state": {"method": "r²SCAN+rVV10", "program": "dft", "energy_above_hull_meV_per_atom": 319, "magnetic_order": "none"}, "notes_on_the_results": {"on_the_method": {"known_error": "We have no test on bands as narrow as its electrons' and holes', whose masses depend strongly on the functional, and whose real carriers often hop as small polarons."}}, "run_times": {"this_property": ["r²SCAN+rVV10 single point with band energies, 5 runs (66 atoms, 12 k-points): from 16 s (bands at 17 k-points) to 1.9 min (bands at 320 k-points) on 16 vCPUs (AMD EPYC), summing to 5.2 min.", "BoltzTraP2, band interpolation and Boltzmann transport (66 atoms, 12 bands, 185 irreducible k-points): 3 s on 4 vCPUs (AMD EPYC).", "Together these used 83 vCPU-minutes."]}}